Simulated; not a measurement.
{"formula": "SmEr3S6", "space_group": "P2_1/m", "property": "effective masses", "method": {"name": "r²SCAN without spin–orbit coupling or phonons, as the bare bands' conductivity masses, averaged over each edge's carriers at 300 K", "program": "Our DFT code and BoltzTraP2 26.3.1", "known_error": "We have no test with 4f electrons in the core, and in our tests against HSE06 with spin–orbit coupling, r²SCAN's mean masses were 8% off for the electrons of 12 semiconductors and 13% off for the holes of nine, which were mostly too light."}, "notes": ["A carrier's mass is the harmonic mean over directions.", "The distance to the next band is the least at one k-point, among the states within 0.1 eV of the edge.", "Real 4f levels, which are left out, can lie within the gap, and then take the place of a band edge.", "The remaining notes are on the crystal's structure and ground state.", "Sm and Er are calculated as trivalent, with their 4f electrons held in the core, so those moments and levels are left out. Their PAW files are pslibrary's, regenerated with an added f projector that was set by agreement with VASP.", "Sm's empty 4f level may really lie below the conduction band, and narrow the gap.", "The gap in r²SCAN is typically 20 to 30% too narrow, by our tests."], "values": {"electron_mass_mₑ": 0.71, "electron_masses_by_direction_mₑ": {"along b": 0.4, "at 8° from the normal to the ab plane": 0.91, "at 8° from a": 1.6}, "electron_density_of_states_mass_mₑ": 0.83, "effective_density_of_conduction_states_at_300_K_per_cm3": 1.9e+19, "conduction_bottom_at": "Γ", "distance_to_the_next_conduction_band_eV": 0.62, "hole_mass_mₑ": 0.74, "hole_masses_by_direction_mₑ": {"at 2° from [10−1]": 0.34, "along b": 1.6, "at 4° from [101]": 2.0}, "hole_density_of_states_mass_mₑ": 1.0, "effective_density_of_valence_states_at_300_K_per_cm3": 2.6e+19, "valence_top_at": "Γ", "distance_to_the_next_valence_band_eV": 0.35}, "structure": {"cell": {"a": 10.965, "b": 3.933, "c": 11.23, "beta": 108.84}, "sites": [["Sm", "2e", 0.0475, 0.25, 0.1938], ["Er", "2e", 0.1613, 0.25, 0.5858], ["Er", "2e", 0.4384, 0.25, 0.3324], ["Er", "2e", 0.681, 0.25, 0.0023], ["S", "2e", 0.1159, 0.25, 0.9633], ["S", "2e", 0.3955, 0.25, 0.56], ["S", "2e", 0.4775, 0.25, 0.1122], ["S", "2e", 0.738, 0.25, 0.7733], ["S", "2e", 0.8046, 0.25, 0.2511], ["S", "2e", 0.9183, 0.25, 0.5949]], "relaxed_in": "r²SCAN", "starting_structure": "a calculated one from the Materials Project"}, "ground_state": {"method": "r²SCAN", "program": "our DFT code", "energy_above_hull_meV_per_atom": 0, "magnetic_order_without_4f_moments": "none"}, "run_times": {"this_property": ["Our DFT code, r²SCAN single point with band energies, 6 runs (20 atoms, 24 k-points): from 12 s (bands at 39 k-points) to 36 s (bands at 320 k-points) on 16 vCPUs (AMD EPYC), summing to 2.3 min.", "BoltzTraP2, band interpolation and Boltzmann transport (20 atoms, 5 bands, 588 irreducible k-points): 15 s on 4 vCPUs (AMD EPYC).", "Together these used 38 vCPU-minutes."]}}